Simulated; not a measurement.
{"film": "amorphous In–Zn oxide (In:Zn = 2:1)", "defect": "an oxygen vacancy", "series": "Oxygen vacancies in amorphous In–Zn oxide (In:Zn = 2:1), from site to site", "method": "Plane-wave PAW DFT in our DFT code, at the one k-point (¼, ¼, ¼) and at the film's own fixed lattice. r²SCAN found the structures, with the middle of a smooth cutoff at 330 eV in the searches and then at 540 eV. HSE06, DD-PBE0 and HISS are single points at those structures, at 510 eV. DD-PBE0 has 1/ε∞ = 0.246 of exact exchange, by the film's calculated ε∞, and HISS is a double range-separated hybrid. An even number of electrons was relaxed without spin, and then tested for a lower magnetic state in r²SCAN, but in the hybrids only at saddles with a narrow gap. \"HSE06, relaxed\" is no single point, but has each structure converged again in HSE06. At each charge DFT relaxed starting structures about the site, and for a full shell that stayed there a learned potential proposed more. The lowest form at the site was taken, which needn't be the lowest in the cell. Where hops were searched, it then settled, step by step, into any lower minimum that it reaches with its electrons kept, either over less than 0.2 eV or, if that minimum is no hop away, by a way no higher than its lowest hop. Values are for the settled form unless they say otherwise. A vacancy lies at that O site of the perfect film which is left over when all O are matched to those by the least movement, so it can move while trapped electrons stay on some of the same metals. An ionised one often settles at another site, and its main level then includes that move. Annealing, which wasn't done, would let an ionised one find lower sites and the glass close up further about it, and so raise its levels. A formation energy has the Fermi level at the conduction edge, counts O from ½O₂ and H from ½H₂ at rest, and has Kumagai and Oba's correction for a charge's images. A level (q/q′) is the Fermi level at which those charges tie. Levels are counted from the same method's conduction edge in the perfect cell, with its atoms at rest, so a negative one is in the gap and a positive one in the band. That edge is at Γ, from a 2×2×2 mesh. Electrons that spread over more than a quarter of the atoms are the band's, and give no value. Atoms' shares and charges, lengths and harmonic wavenumbers are r²SCAN's. A free energy adds the ideal gas and three modes for each atom that comes or goes, and no other change in the film's vibrations or edges. To see whether the glass itself had relaxed, each full shell's form was undone, with any missing O put back in the best of up to 25 holes. A form one hop away wasn't, and may include such a gain. It's the end of one of the lowest few hops, and others may end lower. In, Ga and Zn count as bonded to O within 2.65, 2.35 and 2.5 Å, and to H within 2.45, 2.2 and 2.25. A bond to O is broken or made if it passes that by 0.15 Å on both sides. Coordinates are in Å from the O, the vacant site, the H or the middle of two H.", "film's_making": "The film is modelled by 8 cubic, periodic and stoichiometric cells of 168 atoms, with no surface and no hydrogen of their own. A learned potential cooled each from a melt, at 30 K/ps from 1,900 to 700 K, at no pressure. Most compositions were cooled more slowly, but those like this one then tend to crystallise. r²SCAN relaxed the cells to zero pressure, though a cube keeps a shear stress of about 1 GPa, and aged them: it put a vacancy (neutral, and +2) or a proton at each O, or a hydride beside each metal atom, relaxed, undid that and relaxed again, and kept any form that was over 0.04 eV lower with no O–O or metal–metal bond. A wider search can still find lower ones. A sputtered or ALD film isn't made so, and its structure may differ.", "known_errors": "At 34 sites r²SCAN's search was repeated with twice the effort and another seed. Of their 60 forms, 49 kept their energy within 0.05 eV. Seven came out lower, by up to 0.4 eV (about 30% of r²SCAN's gap), and four higher, by up to 0.75. Forms in five compositions were relaxed again in cells eight times as large, in r²SCAN at the lower cutoff and with no new search. Some bare vacancies then gave their electrons to the band, and fell by 0.4 to 1.5 eV (30% of r²SCAN's gap or more), so the small cell can hold forms that a film wouldn't. They were all three neutral ones whose filled level lay within 0.3 eV of the conduction edge, three of 13 from there to 0.7, and seven of nine at +1 within 0.6, but none of 13 deeper forms. With electrons kept at the defect, 39 levels moved by 0.05 eV (root mean square; 4% of that gap), and 81 formation energies by 0.06, but 20 others, in which more than five atoms move over 0.5 Å, by 0.18 (15%). At the same structures, 16 r²SCAN levels differed in VASP by 0.04 eV, and 40 formation energies by 0.07 (root mean squares; 3 and 5% of the gap). From each method's conduction edge, 29 levels lay on average 0.57 eV higher in r²SCAN than in the RPA with G₀W₀'s edge, and 0.40 higher in HSE06 (19 and 14% of G₀W₀'s gap). DD-PBE0's and HISS's differed from the RPA's by 2 and 5% of it (root mean squares), though their gaps are 17% wider. Where the ionised vacancy barely stays at its site, how far it settles depends on the search. ", "lab_check": "We found no measured thermodynamic level or formation energy of this defect in an amorphous film, so those and their trends with composition are unchecked. In crystalline ZnO, each method makes the vacancy deep, with no stable +1 charge, as is observed. Its filled level's depth there was 32% (1.0 eV) less than its absorption peak's energy in HSE06, which misses our bar of 0.8 eV, and 9 to 11% less in DD-PBE0 and HISS. With no bar set, 53 neutral vacancies' filled levels in amorphous InGaZnO₄ were compared with the mean optical depths of states in two sorts of transistor, which were put down to vacancies only by comparison with DFT. On average HSE06's were 17 and 31% too shallow, DD-PBE0's 36 and 13% too deep, and HISS's within 15%. HSE06's gap of amorphous InGaZnO₄ is 21% under measured ones, and DD-PBE0's and HISS's are 8 to 9% over.", "cell": {"atoms": "In48 Zn24 O96", "side_Å": 13.03, "film's_density_g/cm³": 6.48}, "site": "cell 3, site 109 (In4), an O that was chosen at random, apart from its cell's others", "that_O_in_the_perfect_film": {"its_metals_(and_how_many_O_each_has)": "In at 2.10 Å (5 O), In at 2.18 Å (5 O), In at 2.26 Å (6 O), In at 2.26 Å (6 O)", "Bader_charge_e": -1.3, "electron's_potential_energy_over_the_mean_at_O_eV": 0.01}, "cell's_gap_eV": {"r²SCAN": 0.89, "HSE06": 1.87, "DD-PBE0": 2.52, "HISS": 2.75, "HSE06, relaxed": 1.94}, "calculated_static_permittivity_in_the_correction": 14.2, "charges": [{"charge": "+2", "starting_structures": "28, of which 2 went to another place or bonding", "has_settled_at_another_O_site": {"its_metals_(and_how_many_O_each_has)": "In at 2.13 Å (5 O), In at 2.16 Å (6 O), In at 2.18 Å (6 O)", "Bader_charge_e": -1.28, "electron's_potential_energy_over_the_mean_at_O_eV": 0.87}, "from_the_chosen_site_Å": 2.85, "film's_change": {"furthest_move": "O by 2.76 Å", "move_over_0.5_Å": "2 O, 1 Zn and 2 In", "bonds_broken": "1 In–O and 1 Zn–O", "bonds_made": "3 In–O and 2 Zn–O"}, "of_which_the_images'_correction_in_r²SCAN_eV": 0.43, "formation_energy_at_the_chosen_site,_before_it_settles_eV": {"r²SCAN": 2.35, "HSE06": 2.49, "DD-PBE0": 3.07, "HISS": 3.59, "HSE06, relaxed": 2.54}}, {"charge": "+1", "starting_structures": "3, of which 2 gave electrons to the conduction band", "trapped_electrons": {"of_the_highest_filled_level": "In with 3 O has 29% (and gains 0.56 e)"}, "film's_change": {"furthest_move": "O by 1.29 Å", "move_over_0.5_Å": "3 O, 1 In and 1 Zn", "bonds_broken": "4 In–O and 1 Zn–O", "bonds_made": "3 In–O and 2 Zn–O"}, "trapped_electrons'_Kohn–Sham_level_eV": {"r²SCAN": -0.47, "HSE06": -0.94, "DD-PBE0": -1.56, "HISS": -1.49, "HSE06, relaxed": -0.98}, "of_which_the_images'_correction_in_r²SCAN_eV": 0.15}, {"charge": "0", "starting_structures": "32, of which 18 gave electrons to the conduction band", "trapped_electrons": {"of_the_highest_filled_level": "In with 3 O has 28% (and gains 0.92 e), In with 5 O has 7% (and gains 0.20 e)", "closest_of_those_metals": "In–In at 2.99 Å, against 3.44 in the perfect film"}, "film's_change": {"furthest_move": "O by 1.29 Å", "move_over_0.5_Å": "4 O, 2 In and 1 Zn", "bonds_broken": "4 In–O and 1 Zn–O", "bonds_made": "4 In–O and 2 Zn–O"}, "trapped_electrons'_Kohn–Sham_level_eV": {"r²SCAN": -0.48, "HSE06": -0.97, "DD-PBE0": -1.59, "HISS": -1.46, "HSE06, relaxed": -1.04}}], "stable_charge_at_the_conduction_edge,_before_any_hop": {"r²SCAN": "+2", "HSE06": "+2", "DD-PBE0": "+2", "HISS": "+2", "HSE06, relaxed": "+2"}, "those_methods_agree_on_it": true, "notes": ["At charge +2, the film doesn't go back once the defect is undone, but in r²SCAN stays 0.07 eV over where it began.", "At charge +1, in r²SCAN, the highest filled level lies over the conduction edge or within 0.6 eV of it, so in a larger cell the band may take its electrons.", "At charge 0, the film doesn't go back once the defect is undone, but in r²SCAN stays 0.50 eV over where it began."], "note_on_the_runs": "A run of rough relaxations has up to four, with the time of all and the steps of the longest.", "run_times": ["rough r²SCAN relaxations of a search, in our DFT code, 20 runs (167 to 168 atoms): 55 to 531 s each on 4 vCPUs (AMD EPYC, Intel Xeon).", "relaxations with a learned potential, and not DFT, 2 runs (167 atoms): 7 s each on one shared H100.", "rough r²SCAN relaxations of a search, in our DFT code, 22 runs (167 to 168 atoms): 40 to 645 s each on 8 vCPUs (AMD EPYC).", "r²SCAN relaxation and single point, in our DFT code, 7 runs (167 to 168 atoms): 160 to 545 s each on 8 vCPUs (AMD EPYC).", "single points in HSE06, DD-PBE0, HISS, with the search for lower states, in our DFT code, 5 runs (167 to 168 atoms): 37 to 175 s each on one H200.", "HSE06 relaxation and single point, in our DFT code, 5 runs (167 to 168 atoms): 21 to 75 s each on one H200.", "the molecule O₂ in each method, in our DFT code (2 atoms): 246 s on 8 vCPUs (AMD EPYC).", "r²SCAN force constants by finite differences, in our DFT code (168 atoms): 189 s on 8 vCPUs (AMD EPYC).", "single points in r²SCAN, HSE06, DD-PBE0, HISS, with the search for lower states, in our DFT code (168 atoms): 136 s on one H200.", "single points in HSE06, with the search for lower states, in our DFT code (168 atoms): 44 s on one H200."]}